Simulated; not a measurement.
{"formula": "Sc4SiSe3", "space_group": "I4/mmm", "property": "surface energy and work function", "of": {"face": "(0 0 1)", "terminations": ["Sc, with 2 Se at 0.14 Å beneath it as cut", "Sc2SiSe, with Sc at 2.61 Å beneath it as cut"]}, "method": {"name": "r²SCAN on a slab", "program": "dft", "known_error": "In our r²SCAN tests, work functions were 0.2 eV too low on average and up to 0.7 (37 faces of 16 crystals), and five elements' mean surface energies within 21% of measurement; compounds' are untested."}, "notes": ["The surface stress is rough: in our test on one face of a metal, it went from 0.8 to 1.9 N/m with the mesh and the thickness.", "The cut breaks 10.1 Sc–Se (2.75 to 2.89 Å) and 3.4 Sc–Si (2.61 Å) bonds per nm², for the two new faces together.", "The slab's two sides differ, so its energy and stress are their means, and any pair of numbers is in the order of the terminations.", "The slab is bare and stoichiometric. A learned potential (PET-OMat) chose its cut and starting positions, from which r²SCAN relaxed it, with its middle held. A reconstruction may have been missed, and no other thickness was tried."], "values": {"mean_surface_energy_J_per_m2": 0.67, "work_function_eV": [2.99, 3.64], "mean_tensile_surface_stress_averaged_over_directions_N_per_m": 1.6, "outer_atoms_move_out_from_slab_middle_A": [{"Sc": -0.39}, {"Sc": -0.14, "Si": 0.09, "Se": 0.03}]}, "structure": {"cell": {"a": 5.449, "c": 11.011}, "sites": [["Sc", "4c", 0, 0.5, 0], ["Sc", "4e", 0, 0, 0.2375], ["Si", "2a", 0, 0, 0], ["Se", "2b", 0, 0, 0.5], ["Se", "4d", 0, 0.5, 0.25]], "relaxed_in": "r²SCAN", "starting_structure": "a calculated one from the Alexandria database", "slab": {"atoms": 24, "thickness_A": 16.5, "surface_cell": {"a": 5.45, "b": 5.45, "gamma": 90.0}}}, "ground_state": {"method": "r²SCAN", "program": "dft", "energy_above_hull_meV_per_atom": 3, "magnetic_order": "none"}, "run_times": {"this_property": ["The learned potential PET-OMat, first guess at the structure, which DFT may not use (8 atoms): 14 s on 4 vCPUs (AMD EPYC).", "The learned potential PET-OMat, screening and relaxations of candidate slabs, 3 runs (at most 112 atoms): from 40 s (1 face) to 98 s (12 faces) on 16 vCPUs, summing to 3.1 min.", "r²SCAN relaxation in a fixed cell, 4 runs (cell with vacuum): from 19 s (24 atoms, 49 k-points, 5 steps) to 57 s (48 atoms, 21 k-points, 4 steps) on 16 vCPUs (AMD EPYC), summing to 2.5 min.", "r²SCAN single point, 6 runs: from 23 s (32 atoms, 50 k-points, cell with vacuum) to 82 s (48 atoms, 50 k-points, cell with vacuum) on 16 vCPUs (AMD EPYC), summing to 4.3 min.", "r²SCAN single point, 2 runs (8 atoms): 52 s (1,200 k-points) and 55 s (1,400 k-points) on 4 vCPUs (AMD EPYC).", "Together these used 2.8 vCPU-hours.", "These runs were for 4 cuts of its faces together."]}}